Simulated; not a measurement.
{"formula": "CaPtV2O8", "space_group": "P-3m1", "property": "spin–orbit splittings at the band edges", "method": {"name": "r²SCAN with spin–orbit coupling", "program": "dft", "known_error": "In our tests on 11 semiconductors with no atom heavier than tellurium, r²SCAN's split-off energies were typically 5% under the measured ones (in Carrier and Wei, arXiv:cond-mat/0403409), while its gaps are usually too narrow, and its spin splittings have had only one test against measurement (Sakano et al., arXiv:1205.3005)."}, "notes": ["The bands, and so the gap, were made self-consistent with spin–orbit coupling, with no atom moved.", "The crystal has an inversion, which with time reversal keeps every level twofold, so no band's spins are split.", "Coordinates of k are in the reciprocal axes of the conventional cell.", "The remaining notes are on the crystal's structure and ground state.", "In our tests on thirteen oxides of pentavalent V, the gap in r²SCAN was from 13% narrower than the measured one to 30% wider, and more often wider."], "structure": {"cell": {"a": 5.512, "c": 6.39}, "sites": [["Ca", "1a", 0, 0, 0], ["Pt", "1b", 0, 0, 0.5], ["V", "2d", "1/3", "2/3", 0.2293], ["O", "2d", "1/3", "2/3", 0.9758], ["O", "6i", 0.1576, 0.8424, 0.3009]], "relaxed_in": "r²SCAN", "starting_structure": "a calculated one from the Alexandria database"}, "values": {"r²SCAN_gap_without_the_coupling_eV": 2.15, "r²SCAN_gap_with_the_coupling_eV": 2.12, "valence_top_at": "L", "conduction_bottom_at": "near k = (0.22, 0.22, 0.02)", "valence_spin_splitting_meV": 0, "valence_spin_splitting_coefficient_α_eV_Å": 0, "conduction_spin_splitting_meV": 0, "conduction_spin_splitting_coefficient_α_eV_Å": 0}, "ground_state": {"method": "r²SCAN", "program": "dft", "energy_above_hull_meV_per_atom": 82, "magnetic_order": "none"}, "notes_on_the_results": {"notes": ["Without the coupling, neither edge is a threefold level that lies clear of the other bands, so no split-off energy is given."]}, "run_times": {"this_property": ["r²SCAN+SOC single point with band energies (12 atoms, 4×4×4 k-mesh, with a search for the band edges over many further k-points): 12 s on 16 vCPUs (AMD EPYC)."]}}